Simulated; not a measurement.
{"fragment": "Al(CH3)", "formula": "AlCH3", "face": "CoAl(110)", "about": "Part of a network of reactions for the thermal atomic layer deposition of CoAl on itself. The slab was cut from the crystal at rev-vdW-DF2's lattice (a = 2.839 Å), and is 6.2 Å thick, with its lowest 50% of atoms held and Al and Co outermost. It's the face that NiAl and RhAl have lowest in rev-vdW-DF2, and its surface energy is 5% above that of CoAl's own lowest, (210), at the middle of the film's range of chemical potentials. In rev-vdW-DF2's tests of this slab with Cl, CO and an adatom, a finer k-mesh than the energies' moved an energy of adsorption by up to 0.02 eV (0.8%), a wider cell (where the site was the same) by 0.006 eV (0.3%), and more held layers by 0.04 eV (1.9%), where the percentages are of those energies' mean size. The clean slab has no moment in rev-vdW-DF2, but r²SCAN+rVV10 has a magnetic state that is 41 meV an atom lower, which isn't used.", "method": "Plane-wave PAW DFT. rev-vdW-DF2 made the structures and vibrations, from starts that learned potentials proposed, and r²SCAN+rVV10, optB88-vdW and RPBE are single points on those structures. optB88-vdW is close kin to rev-vdW-DF2, so their agreement shows little, and RPBE has no dispersion, so it binds large fragments too weakly. A star marks what is adsorbed. Each fragment is alone in its cell on a clean face, where a film that grows is crowded and rough. Energies are electronic, with no zero-point energy unless they say so. The slab is Al32Co32, with its lowest 32 atoms held, in a cell of 0.91 nm² by 22.5 Å, with a dipole correction. Its k-mesh is 2×2 shifted for structures and 3×3 shifted for energies, which are extrapolated from a Gaussian smearing of 0.2 eV. Each energy had a search for lower electronic states. rev-vdW-DF2's also tested for a magnet, and the other methods have spin only where it found one. Free molecules and solids were relaxed in rev-vdW-DF2 too, in cells and meshes of their own, and each method has one cutoff for them and the slab. Atoms count as bonded within 1.22 times the sum of their covalent radii plus 0.1 Å, and hollows of different stacking aren't told apart. Wavenumbers are with the slab held still, so by the reduced mass the stretch of a bond to one of its atoms is too low, by up to about half where that atom is much the lighter.", "search": "The learned potential PET-MAD relaxed 40 starts, which were made by docking it at random sites. It then tried 16 changes to the lowest. Another learned potential relaxed 96 more starts. DFT relaxed 2 of the proposed structures.", "known_errors": ["Against 9 binding energies of H, O and small molecules on Ru, Rh and Ir, derived from measurements, the mean absolute error was 0.33 eV (29% of the mean size) in rev-vdW-DF2, 0.49 (43%) in r²SCAN+rVV10, 0.33 (29%) in optB88-vdW and 0.29 (25%) in RPBE. In rev-vdW-DF2, all of them were too strong. RPBE's error is mostly that of NH₃ and two alkanes, which it binds too weakly or not at all. In rev-vdW-DF2, 7 differences between them of over 0.2 eV (0.61 on average) were 25% off, and 100% had the right sign. So rev-vdW-DF2 missed our pass mark (0.2 eV and 25%, with differences under 50% off and 85% right in sign). Trends between faces are barely tested. No measured case had a halogen, a precursor or a large ligand, or was on Mo or a compound.", "In all 26 whole reactions that were checked against tabulated enthalpies (of metal halides, carbonyls and RuO₄), all four methods put the way from the gaseous precursor to the film too far uphill, by a mean 1.6 to 1.9 eV a molecule (47% to 57% of the mean size). Their spread doesn't show this error, and how it's shared among the steps is unknown.", "A random 75 early fragments were searched again, about three times as hard and from another seed. In rev-vdW-DF2 that found a state over 0.1 eV lower (3% of a mean formation energy) in 6 of them, by at most 0.8 eV. The larger ones among them had had about 50 to 65 starts on PET-MAD, where later ones have 112."], "first_starts_that_became_something_else_on_PET-MAD": {"Al* + CH3*": 1}, "formation_energy_eV": {"reaction": "Al(solid) + CH4(g) → Al(CH3)* + 0.5 H2(g)", "rev-vdW-DF2": -0.93, "r²SCAN+rVV10": -1.01, "optB88-vdW": -1.01, "RPBE": -0.63, "range": "0.38 eV, 42% of their mean size (0.08 eV without RPBE)", "signs": "agree"}, "in_rev-vdW-DF2": {"bonded": "Al to 2 Al and 2 Co", "bonds_to_the_slab_Å": {"Al1–Co(s)": [2.37, 2.37], "Al1–Al(s)": [2.78, 2.78]}, "own_bonds_Å": {"Al1–C2": 1.96, "C2–H3": 1.1, "C2–H4": 1.1, "C2–H5": 1.1}, "bader_charge_e": 0.9, "bader_charges_e": {"Al1": 1.6, "C2": -0.74, "H3": 0.01, "H4": 0.01, "H5": 0.01}, "work_function_eV": {"clean": 5.0, "with_it": 4.72}, "d_band_centre_of_the_bonded_atoms_when_clean_eV": -0.72, "largest_move_of_a_slab_atom_Å": 0.1, "wavenumbers_cm-1": "33 62 80 136 181 244 617 627 646 1166 1392 1393 2936 3012 3018", "structure_Å": "Al1 0.00 0.00 1.77; C2 0.00 0.00 3.73; H3 -0.36 0.97 4.11; H4 -0.64 -0.80 4.13; H5 1.03 -0.15 4.11; Al(s) 1.69 -1.19 -0.08; Al(s) -1.69 1.20 -0.08; Co(s) -0.80 -1.14 -0.15; Co(s) 0.81 1.14 -0.15"}, "run_times": ["a search for a fragment's poses with the learned potential PET-MAD (69 atoms): 191 s on 16 vCPUs (AMD EPYC).", "relaxations with a learned potential, and not DFT (69 atoms): 10 s on one shared H100.", "rev-vdW-DF2 relaxation of a slab, 3 runs (64 to 69 atoms): 17 to 174 s each on 16 vCPUs (AMD EPYC).", "rev-vdW-DF2 single point on a slab, with a search for lower electronic states, 3 runs (64 to 69 atoms): 11 to 401 s each on 16 vCPUs (AMD EPYC).", "r²SCAN+rVV10 single point on a slab, with a search for lower electronic states, 2 runs (64 to 69 atoms): 62 to 112 s each on 16 vCPUs (AMD EPYC).", "optB88-vdW single point on a slab, with a search for lower electronic states, 2 runs (64 to 69 atoms): 23 to 39 s each on 16 vCPUs (AMD EPYC).", "RPBE single point on a slab, with a search for lower electronic states, 2 runs (64 to 69 atoms): 15 to 35 s each on 16 vCPUs (AMD EPYC).", "rev-vdW-DF2 force constants of an adsorbate by finite differences in the DFT code (69 atoms): 315 s on 16 vCPUs (AMD EPYC)."]}